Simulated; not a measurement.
{"formula": "Rb3PaSe8", "space_group": "I-42m", "property": "band gap", "method": {"name": "HSE06, without phonons or spin–orbit coupling, but for the values that name the coupling", "program": "dft", "known_error": "In our three tests on gaps that end in an empty f level, HSE06 without spin–orbit coupling lay 0 to 1.1 eV above the measured optical gap."}, "notes": ["HSE06's band edges were sought on its k-mesh, at points where the ground state's bands lie at or near their edges, and where its own levels pointed to a narrower gap. So a place that symmetry doesn't fix is usually taken from those bands, and is only rough.", "The change that spin–orbit coupling makes to the gap is from HSE06 made self-consistent with it.", "Coordinates of k are in the reciprocal axes of the conventional cell.", "The remaining notes are on the crystal's structure and ground state.", "Few compounds of Pa have been made, so a missing competing phase is likelier than usual."], "values": {"band_gap_eV": 2.21, "gap_type": "indirect", "valence_top_at": "zone-boundary point k = (0.5, 0.5, 0)", "conduction_bottom_at": "near k = (0, 0, 0.8)", "least_direct_gap_eV": 2.24, "least_direct_gap_at": "zone-boundary point k = (0.5, 0.5, 0)", "band_gap_with_spin_orbit_eV": 2.05, "least_direct_gap_with_spin_orbit_eV": 2.09}, "structure": {"cell": {"a": 8.884, "c": 10.014}, "sites": [["Rb", "2a", 0, 0, 0], ["Rb", "4d", 0, 0.5, 0.25], ["Pa", "2b", 0, 0, 0.5], ["Se", "8i", 0.1427, 0.1427, 0.2827], ["Se", "8i", 0.2277, 0.2277, 0.4951]], "relaxed_in": "r²SCAN+rVV10", "starting_structure": "a calculated one from the Alexandria database"}, "ground_state": {"method": "r²SCAN+rVV10", "program": "dft", "energy_above_hull_meV_per_atom": 0, "band_gap_eV": 1.43, "band_gap_with_spin_orbit_eV": 1.25, "magnetic_order": "none"}, "run_times": {"this_property": ["HSE06 single point with band energies, 2 runs (12 atoms): 39 s (2×2×2 k-mesh, bands at 2 k-points) and 3.6 min (45 k-points, bands at 4 k-points) on 16 vCPUs (Intel Xeon).", "HSE06+SOC single point with band energies (12 atoms, 2×2×2 k-mesh, bands at 2 k-points): 2.0 min on 32 vCPUs (Intel Xeon).", "Together these used 2.2 vCPU-hours."]}}